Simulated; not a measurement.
{"formula": "La2Ir7", "space_group": "P6_3/mmc", "property": "orbital make-up of the electronic states", "method": {"name": "r²SCAN, with Löwdin's projections of the states", "program": "our DFT code", "known_error": "In our tests on 61 crystals, our DFT code and VASP agreed within 0.05 eV on a centre and 1 point on a share nine times in ten, but another choice of orbitals often changes a share by 10 to 60% of itself, and typically moves a centre by 0.1 eV, or by 0.3 for an early metal's d and 0.7 for a metal's p."}, "notes": ["Our DFT code projects the states on free atoms' orbitals, made orthogonal by Löwdin's method, and our own script averages over energy, so counts and shares are approximate.", "A shell's centre is the mean energy of the middle 80% of its filled states, over all its element's atoms, and its marks are the means around their 10% and 90% points. Its count includes its share of the bonds, so a formally empty shell has one too.", "Energies are from the Fermi level, and states are counted down to −12 eV, or −17 for La 5d. A shell may have gaps between its marks, so its centre is a mean and needn't be a level. Weight in a distant band can pull a mark far out, and the centre too.", "Densities of states are of both spins, and are converged to about 5%, except beside narrow peaks and in dips. Those at the Fermi level are averaged over about 0.1 eV, so beside a steep edge they take in its tail.", "The rest of the states lies in shells that aren't named, such as most elements' outer s, or in no orbital, as between the atoms. Most metals' empty p shells aren't projected on, so their neighbours' counts and shares take in part of that weight.", "The d shell of La is wide enough to take in part of the neighbours' states, so its weight in the filled states and at the Fermi level can be too high.", "The f shell of La is empty in the free atom, so its count is mixed in from other states, and its weight in the filled states and at the Fermi level depends much on the projection.", "These states are calculated without spin–orbit coupling, which would split Ir 5d."], "values": {"filled_shells": {"La 5d": {"electrons_per_atom": 2.2, "centre_eV": -2.92, "lower_mark_eV": -5.9, "upper_mark_eV": -0.7}, "La 4f": {"electrons_per_atom": 0.2, "centre_eV": -1.83, "lower_mark_eV": -4.6, "upper_mark_eV": -0.3}, "Ir 5d": {"electrons_per_atom": 7.9, "centre_eV": -2.94, "lower_mark_eV": -5.5, "upper_mark_eV": -0.6}}, "states_at_the_fermi_level_per_eV_per_atom": 0.85, "mean_states_per_eV_per_atom_in_ranges_from_the_fermi_level": {"−1.5 to 0 eV": 1.29, "−0.3 to 0 eV": 0.99, "0 to 0.3 eV": 0.75, "0 to 1.5 eV": 0.62}, "shares_at_the_fermi_level_percent": {"Ir 5d": 83, "La 5d": 7, "La 4f": 2, "the rest": 8}, "states_at_the_fermi_level_per_eV_per_atom_of_its_element": {"La 5d": 0.26, "La 4f": 0.067, "Ir 5d": 0.91}}, "structure": {"cell": {"a": 5.37, "c": 26.354}, "sites": [["La", "4f", "1/3", "2/3", 0.0288], ["La", "4f", "1/3", "2/3", 0.1744], ["Ir", "2a", 0, 0, 0], ["Ir", "4e", 0, 0, 0.1684], ["Ir", "4f", "1/3", "2/3", 0.6665], ["Ir", "6h", 0.8321, 0.6642, 0.25], ["Ir", "12k", 0.165, 0.33, 0.5873]], "relaxed_in": "r²SCAN", "starting_structure": "a calculated one from the Materials Project"}, "ground_state": {"method": "r²SCAN", "program": "our DFT code", "energy_above_hull_meV_per_atom": 19, "magnetic_order": "none"}, "notes_on_the_results": {"notes": ["Within 1.5 eV of the Fermi level the density of states, per eV and atom and averaged over about 0.1 eV, is highest (1.59) at −0.75 eV. Within 1.5 eV of the Fermi level it is lowest (0.37) at the upper end of that range."]}, "run_times": {"this_property": ["Our DFT code, r²SCAN single point with density of states (36 atoms, 192 k-points, 588-point k-mesh for the density of states): 3.4 min on 16 vCPUs (Intel Xeon)."]}}